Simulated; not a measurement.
{"series": "A free film of Hf0.5Zr0.5O2 with faces that come from the fluorite cube's {100}, 6 layers of cations thick, at -3% biaxial strain, bare", "what_changes": "the phase and its face", "about": "These values are gathered from the members' own records, and the series may have further members that aren't given here. A pair of members is compared in the methods that have both. The methods disagree on it if two put it in opposite orders, each by more than any stated margin, and it's otherwise too close to tell if one is within that margin. Signs are counted likewise. A percentage is null where the mean size is within the margin. Agreement between methods doesn't show that they're right.", "quantities": [{"quantity": "the mean surface energy of its two faces, in J/m²", "methods_and_checks": ["Single points, in VASP unless another code is named, on r²SCAN+rVV10 structures that the learned potential PET-MAD searched, at 0 K with static nuclei. One-shot HSE06 is HSE06's energy and levels on r²SCAN+rVV10's orbitals, without self-consistency. r²SCAN+rVV10's bare surface energies, as means over Wulff shapes, against 17 measured on oxides, nearly all by calorimetry on powders: 28% off on average (our mark is 25%), and 7 are too large in size; the changes between them are 79% off (mark 50%), and 37 of 49 go the right way. This missed our marks. The measurements disagree too: monoclinic ZrO2 has 3.45 J/m² by its heat of solution (Radha et al., 2009), and 1.93 by that of adsorbing water (Drazin and Castro, 2015). r²SCAN+rVV10's shifts of the outer atoms, against 18 from diffraction on TiO2, Al2O3, MgO and ZnO: 64% off on average (our mark is 40%), and 12 are too large in size; 16 of 18 have the right sign. This missed our marks. A search with twice the effort, from another seed, found a lower form, by over 0.02 J/m², in 0 of 40 bare films that keep their phase. The largest gain was 0.00 J/m², or 0% of their mean surface energy. The records give the forms so found, but a film with no such start may have missed as much."], "members": [{"member": "antipolar orthorhombic (Pbca), (001)", "note": "A film that we count as having left this phase is 0.13 J/m² lower in r²SCAN+rVV10. Any faces with which it leaves its phase are passed over, so its faces needn't be those that it has at other thicknesses.", "r²SCAN+rVV10": 2.124, "r²SCAN": 1.86, "PBEsol": 1.761, "LDA": 2.035, "one-shot HSE06": 1.749}, {"member": "antipolar orthorhombic (Pbca), (010)", "r²SCAN+rVV10": 2.205, "r²SCAN": 1.921, "PBEsol": 1.827, "LDA": 2.115, "one-shot HSE06": 1.775}, {"member": "antipolar orthorhombic (Pbca), (100)", "note": "A film that we count as having left this phase is 0.47 J/m² lower in r²SCAN+rVV10. Any faces with which it leaves its phase are passed over, so its faces needn't be those that it has at other thicknesses. It may be partway to the polar orthorhombic (Pca2₁) phase, whose crystal, turned and evenly strained, fits its middle better than its own does: the atoms are a root-mean-square 0.23 Å off, against 0.25. It lies on another cut of the crystal than the one that breaks the fewest bonds, on which it ended higher or left its phase. Like films may lie on either cut, and a difference between them can be mainly due to that. Though it passes our marks, it may lie between the polar and antipolar phases, so its energy and stress aren't counted as its faces' own."}, {"member": "monoclinic (P2₁/c), (001)", "r²SCAN+rVV10": 1.761, "r²SCAN": 1.509, "PBEsol": 1.473, "LDA": 1.779, "one-shot HSE06": 1.394, "HSE06": 1.392}, {"member": "monoclinic (P2₁/c), (010)", "r²SCAN+rVV10": 1.725, "r²SCAN": 1.475, "PBEsol": 1.4, "LDA": 1.64, "one-shot HSE06": 1.325, "HSE06": 1.321}, {"member": "monoclinic (P2₁/c), (100)", "r²SCAN+rVV10": 2.173, "r²SCAN": 1.929, "PBEsol": 1.792, "LDA": 2.028, "one-shot HSE06": 1.806, "HSE06": 1.802}, {"member": "non-polar orthorhombic (Pbcn), (100)", "note": "A film that we count as having left this phase is 0.63 J/m² lower in r²SCAN+rVV10. Any faces with which it leaves its phase are passed over, so its faces needn't be those that it has at other thicknesses.", "r²SCAN+rVV10": 2.312, "r²SCAN": 2.084, "PBEsol": 1.909, "LDA": 2.164, "one-shot HSE06": 2.015, "HSE06": 2.007}, {"member": "polar orthorhombic (Pca2₁), (001)", "note": "It has left its phase, as it was cut."}, {"member": "polar orthorhombic (Pca2₁), (010)", "note": "A film that we count as having left this phase is 0.45 J/m² lower in r²SCAN+rVV10. Any faces with which it leaves its phase are passed over, so its faces needn't be those that it has at other thicknesses. It lies on another cut of the crystal than the one that breaks the fewest bonds, on which it ended higher or left its phase. Like films may lie on either cut, and a difference between them can be mainly due to that. Though it passes our marks, it may lie between the polar and antipolar phases, so its energy and stress aren't counted as its faces' own."}, {"member": "polar orthorhombic (Pca2₁), (100)", "r²SCAN+rVV10": 1.952, "r²SCAN": 1.657, "PBEsol": 1.599, "LDA": 1.892, "one-shot HSE06": 1.489, "HSE06": 1.484}, {"member": "tetragonal (P4₂/nmc), (001)", "r²SCAN+rVV10": 1.619, "r²SCAN": 1.326, "PBEsol": 1.306, "LDA": 1.65, "one-shot HSE06": 1.206, "HSE06": 1.206}, {"member": "tetragonal (P4₂/nmc), (110)", "note": "A film that we count as having left this phase is 0.55 J/m² lower in r²SCAN+rVV10. Any faces with which it leaves its phase are passed over, so its faces needn't be those that it has at other thicknesses.", "r²SCAN+rVV10": 1.98, "r²SCAN": 1.683, "PBEsol": 1.656, "LDA": 2.027, "one-shot HSE06": 1.582, "HSE06": 1.581}], "agreement": {"margin": 0.02, "all methods": {"on_each_member's_sign": {"agree": 9, "disagree": 0}, "on_each_pair's_order": {"agree": 31, "disagree": 1, "too_close_to_tell": 4}}, "r²SCAN against r²SCAN+rVV10": {"on_each_member's_sign": {"agree": 9, "disagree": 0}, "on_each_pair's_order": {"agree": 35, "disagree": 0, "too_close_to_tell": 1}, "mean_difference": -0.267, "mean_absolute_difference_as_percent_of_the_mean_size": 13.5, "mean_absolute_difference_in_changes_between_members_as_percent_of_their_mean_size": 10.5}, "PBEsol against r²SCAN+rVV10": {"on_each_member's_sign": {"agree": 9, "disagree": 0}, "on_each_pair's_order": {"agree": 36, "disagree": 0}, "mean_difference": -0.348, "mean_absolute_difference_as_percent_of_the_mean_size": 17.5, "mean_absolute_difference_in_changes_between_members_as_percent_of_their_mean_size": 15.6}, "LDA against r²SCAN+rVV10": {"on_each_member's_sign": {"agree": 9, "disagree": 0}, "on_each_pair's_order": {"agree": 32, "disagree": 0, "too_close_to_tell": 4}, "mean_difference": -0.0579, "mean_absolute_difference_as_percent_of_the_mean_size": 4.0, "mean_absolute_difference_in_changes_between_members_as_percent_of_their_mean_size": 29.8}, "one-shot HSE06 against r²SCAN+rVV10": {"on_each_member's_sign": {"agree": 9, "disagree": 0}, "on_each_pair's_order": {"agree": 35, "disagree": 1}, "mean_difference": -0.39, "mean_absolute_difference_as_percent_of_the_mean_size": 19.7, "mean_absolute_difference_in_changes_between_members_as_percent_of_their_mean_size": 18.6}, "HSE06 against r²SCAN+rVV10": {"on_each_member's_sign": {"agree": 7, "disagree": 0}, "on_each_pair's_order": {"agree": 21, "disagree": 0}, "mean_difference": -0.39, "mean_absolute_difference_as_percent_of_the_mean_size": 20.2, "mean_absolute_difference_in_changes_between_members_as_percent_of_their_mean_size": 19.1}}}, {"quantity": "the film's energy over the compound's usual crystal, in meV per cation", "methods_and_checks": ["Single points, in VASP unless another code is named, on r²SCAN+rVV10 structures that the learned potential PET-MAD searched, at 0 K with static nuclei. One-shot HSE06 is HSE06's energy and levels on r²SCAN+rVV10's orbitals, without self-consistency. r²SCAN+rVV10's bare surface energies, as means over Wulff shapes, against 17 measured on oxides, nearly all by calorimetry on powders: 28% off on average (our mark is 25%), and 7 are too large in size; the changes between them are 79% off (mark 50%), and 37 of 49 go the right way. This missed our marks. The measurements disagree too: monoclinic ZrO2 has 3.45 J/m² by its heat of solution (Radha et al., 2009), and 1.93 by that of adsorbing water (Drazin and Castro, 2015). r²SCAN+rVV10's shifts of the outer atoms, against 18 from diffraction on TiO2, Al2O3, MgO and ZnO: 64% off on average (our mark is 40%), and 12 are too large in size; 16 of 18 have the right sign. This missed our marks. A search with twice the effort, from another seed, found a lower form, by over 0.02 J/m², in 0 of 40 bare films that keep their phase. The largest gain was 0.00 J/m², or 0% of their mean surface energy. The records give the forms so found, but a film with no such start may have missed as much."], "members": [{"member": "antipolar orthorhombic (Pbca), (001)", "note": "A film that we count as having left this phase is 0.13 J/m² lower in r²SCAN+rVV10. Any faces with which it leaves its phase are passed over, so its faces needn't be those that it has at other thicknesses.", "r²SCAN+rVV10": 664.9, "r²SCAN": 629.0, "PBEsol": 579.4, "LDA": 594.9, "one-shot HSE06": 598.4}, {"member": "antipolar orthorhombic (Pbca), (010)", "r²SCAN+rVV10": 644.2, "r²SCAN": 607.2, "PBEsol": 560.7, "LDA": 583.2, "one-shot HSE06": 578.1}, {"member": "antipolar orthorhombic (Pbca), (100)", "note": "A film that we count as having left this phase is 0.47 J/m² lower in r²SCAN+rVV10. Any faces with which it leaves its phase are passed over, so its faces needn't be those that it has at other thicknesses. It may be partway to the polar orthorhombic (Pca2₁) phase, whose crystal, turned and evenly strained, fits its middle better than its own does: the atoms are a root-mean-square 0.23 Å off, against 0.25. It lies on another cut of the crystal than the one that breaks the fewest bonds, on which it ended higher or left its phase. Like films may lie on either cut, and a difference between them can be mainly due to that. Though it passes our marks, it may lie between the polar and antipolar phases, so its energy and stress aren't counted as its faces' own.", "r²SCAN+rVV10": 665.8, "r²SCAN": 617.1, "PBEsol": 582.7, "LDA": 622.8, "one-shot HSE06": 581.8, "HSE06": 581.0}, {"member": "monoclinic (P2₁/c), (001)", "r²SCAN+rVV10": 545.7, "r²SCAN": 487.4, "PBEsol": 461.9, "LDA": 509.4, "one-shot HSE06": 442.3, "HSE06": 441.7}, {"member": "monoclinic (P2₁/c), (010)", "r²SCAN+rVV10": 499.6, "r²SCAN": 450.4, "PBEsol": 412.4, "LDA": 446.6, "one-shot HSE06": 409.4, "HSE06": 409.2}, {"member": "monoclinic (P2₁/c), (100)", "r²SCAN+rVV10": 658.8, "r²SCAN": 608.0, "PBEsol": 552.9, "LDA": 581.3, "one-shot HSE06": 565.4, "HSE06": 564.3}, {"member": "non-polar orthorhombic (Pbcn), (100)", "note": "A film that we count as having left this phase is 0.63 J/m² lower in r²SCAN+rVV10. Any faces with which it leaves its phase are passed over, so its faces needn't be those that it has at other thicknesses.", "r²SCAN+rVV10": 826.7, "r²SCAN": 751.5, "PBEsol": 723.0, "LDA": 819.9, "one-shot HSE06": 715.4, "HSE06": 714.4}, {"member": "polar orthorhombic (Pca2₁), (001)", "note": "It has left its phase, as it was cut.", "r²SCAN+rVV10": 560.1, "r²SCAN": 502.8, "PBEsol": 474.4, "LDA": 517.7, "one-shot HSE06": 458.8, "HSE06": 458.4}, {"member": "polar orthorhombic (Pca2₁), (010)", "note": "A film that we count as having left this phase is 0.45 J/m² lower in r²SCAN+rVV10. Any faces with which it leaves its phase are passed over, so its faces needn't be those that it has at other thicknesses. It lies on another cut of the crystal than the one that breaks the fewest bonds, on which it ended higher or left its phase. Like films may lie on either cut, and a difference between them can be mainly due to that. Though it passes our marks, it may lie between the polar and antipolar phases, so its energy and stress aren't counted as its faces' own.", "r²SCAN+rVV10": 663.0, "r²SCAN": 613.1, "PBEsol": 579.9, "LDA": 623.0, "one-shot HSE06": 578.9, "HSE06": 578.4}, {"member": "polar orthorhombic (Pca2₁), (100)", "r²SCAN+rVV10": 604.4, "r²SCAN": 561.6, "PBEsol": 524.0, "LDA": 549.7, "one-shot HSE06": 522.7, "HSE06": 522.2}, {"member": "tetragonal (P4₂/nmc), (001)", "r²SCAN+rVV10": 620.7, "r²SCAN": 580.6, "PBEsol": 538.9, "LDA": 551.9, "one-shot HSE06": 540.7, "HSE06": 539.1}, {"member": "tetragonal (P4₂/nmc), (110)", "note": "A film that we count as having left this phase is 0.55 J/m² lower in r²SCAN+rVV10. Any faces with which it leaves its phase are passed over, so its faces needn't be those that it has at other thicknesses.", "r²SCAN+rVV10": 697.2, "r²SCAN": 656.8, "PBEsol": 609.6, "LDA": 629.8, "one-shot HSE06": 622.0, "HSE06": 620.0}], "agreement": {"margin": 3.0, "all methods": {"on_each_member's_sign": {"agree": 12, "disagree": 0}, "on_each_pair's_order": {"agree": 60, "disagree": 3, "too_close_to_tell": 3}}, "r²SCAN against r²SCAN+rVV10": {"on_each_member's_sign": {"agree": 12, "disagree": 0}, "on_each_pair's_order": {"agree": 62, "disagree": 0, "too_close_to_tell": 4}, "mean_difference": -48.8, "mean_absolute_difference_as_percent_of_the_mean_size": 7.7, "mean_absolute_difference_in_changes_between_members_as_percent_of_their_mean_size": 13.3}, "PBEsol against r²SCAN+rVV10": {"on_each_member's_sign": {"agree": 12, "disagree": 0}, "on_each_pair's_order": {"agree": 62, "disagree": 1, "too_close_to_tell": 3}, "mean_difference": -87.6, "mean_absolute_difference_as_percent_of_the_mean_size": 13.7, "mean_absolute_difference_in_changes_between_members_as_percent_of_their_mean_size": 8.8}, "LDA against r²SCAN+rVV10": {"on_each_member's_sign": {"agree": 12, "disagree": 0}, "on_each_pair's_order": {"agree": 61, "disagree": 0, "too_close_to_tell": 5}, "mean_difference": -51.7, "mean_absolute_difference_as_percent_of_the_mean_size": 8.1, "mean_absolute_difference_in_changes_between_members_as_percent_of_their_mean_size": 23.8}, "one-shot HSE06 against r²SCAN+rVV10": {"on_each_member's_sign": {"agree": 12, "disagree": 0}, "on_each_pair's_order": {"agree": 61, "disagree": 1, "too_close_to_tell": 4}, "mean_difference": -86.4, "mean_absolute_difference_as_percent_of_the_mean_size": 13.6, "mean_absolute_difference_in_changes_between_members_as_percent_of_their_mean_size": 18.0}, "HSE06 against r²SCAN+rVV10": {"on_each_member's_sign": {"agree": 10, "disagree": 0}, "on_each_pair's_order": {"agree": 44, "disagree": 0, "too_close_to_tell": 1}, "mean_difference": -91.3, "mean_absolute_difference_as_percent_of_the_mean_size": 14.4, "mean_absolute_difference_in_changes_between_members_as_percent_of_their_mean_size": 12.8}}}, {"quantity": "the film's gap, in eV", "methods_and_checks": ["Single points, in VASP unless another code is named, on r²SCAN+rVV10 structures that the learned potential PET-MAD searched, at 0 K with static nuclei. One-shot HSE06 is HSE06's energy and levels on r²SCAN+rVV10's orbitals, without self-consistency. The crystals' ionisation energies in HSE06, one-shot or self-consistent, against 9 from photoemission on oxides and GaN: 7% off on average (our mark is 10%), and 3 are too large in size; the changes between them are 71% off (mark 50%), and 24 of 27 go the right way. This missed our marks. A search with twice the effort, from another seed, found a lower form, by over 0.02 J/m², in 0 of 40 bare films that keep their phase. The largest gain was 0.00 J/m², or 0% of their mean surface energy. The records give the forms so found, but a film with no such start may have missed as much. One-shot gaps are wider than self-consistent ones by 10% in TiO2, 32% in CeO2, and within 5% of them in our other compounds that had both."], "members": [{"member": "antipolar orthorhombic (Pbca), (001)", "note": "A film that we count as having left this phase is 0.13 J/m² lower in r²SCAN+rVV10. Any faces with which it leaves its phase are passed over, so its faces needn't be those that it has at other thicknesses.", "r²SCAN+rVV10": 3.83, "one-shot HSE06": 4.94}, {"member": "antipolar orthorhombic (Pbca), (010)", "r²SCAN+rVV10": 3.94, "one-shot HSE06": 5.13}, {"member": "antipolar orthorhombic (Pbca), (100)", "note": "A film that we count as having left this phase is 0.47 J/m² lower in r²SCAN+rVV10. Any faces with which it leaves its phase are passed over, so its faces needn't be those that it has at other thicknesses. It may be partway to the polar orthorhombic (Pca2₁) phase, whose crystal, turned and evenly strained, fits its middle better than its own does: the atoms are a root-mean-square 0.23 Å off, against 0.25. It lies on another cut of the crystal than the one that breaks the fewest bonds, on which it ended higher or left its phase. Like films may lie on either cut, and a difference between them can be mainly due to that. Though it passes our marks, it may lie between the polar and antipolar phases, so its energy and stress aren't counted as its faces' own.", "r²SCAN+rVV10": 4.11, "one-shot HSE06": 5.34, "HSE06": 5.24}, {"member": "monoclinic (P2₁/c), (001)", "r²SCAN+rVV10": 4.0, "one-shot HSE06": 5.23, "HSE06": 5.12}, {"member": "monoclinic (P2₁/c), (010)", "r²SCAN+rVV10": 4.1, "one-shot HSE06": 5.32, "HSE06": 5.24}, {"member": "monoclinic (P2₁/c), (100)", "r²SCAN+rVV10": 4.35, "one-shot HSE06": 5.51, "HSE06": 5.41}, {"member": "non-polar orthorhombic (Pbcn), (100)", "note": "A film that we count as having left this phase is 0.63 J/m² lower in r²SCAN+rVV10. Any faces with which it leaves its phase are passed over, so its faces needn't be those that it has at other thicknesses.", "r²SCAN+rVV10": 3.67, "one-shot HSE06": 4.87, "HSE06": 4.71}, {"member": "polar orthorhombic (Pca2₁), (001)", "note": "It has left its phase, as it was cut.", "r²SCAN+rVV10": 4.34, "one-shot HSE06": 5.55, "HSE06": 5.44}, {"member": "polar orthorhombic (Pca2₁), (010)", "note": "A film that we count as having left this phase is 0.45 J/m² lower in r²SCAN+rVV10. Any faces with which it leaves its phase are passed over, so its faces needn't be those that it has at other thicknesses. It lies on another cut of the crystal than the one that breaks the fewest bonds, on which it ended higher or left its phase. Like films may lie on either cut, and a difference between them can be mainly due to that. Though it passes our marks, it may lie between the polar and antipolar phases, so its energy and stress aren't counted as its faces' own.", "r²SCAN+rVV10": 4.14, "one-shot HSE06": 5.38, "HSE06": 5.26}, {"member": "polar orthorhombic (Pca2₁), (100)", "r²SCAN+rVV10": 4.07, "one-shot HSE06": 5.29, "HSE06": 5.2}, {"member": "tetragonal (P4₂/nmc), (001)", "r²SCAN+rVV10": 4.36, "one-shot HSE06": 5.61, "HSE06": 5.5}, {"member": "tetragonal (P4₂/nmc), (110)", "note": "A film that we count as having left this phase is 0.55 J/m² lower in r²SCAN+rVV10. Any faces with which it leaves its phase are passed over, so its faces needn't be those that it has at other thicknesses.", "r²SCAN+rVV10": 4.11, "one-shot HSE06": 5.36, "HSE06": 5.25}], "agreement": {"margin": 0.05, "all methods": {"on_each_member's_sign": {"agree": 12, "disagree": 0}, "on_each_pair's_order": {"agree": 54, "disagree": 0, "too_close_to_tell": 12}}, "one-shot HSE06 against r²SCAN+rVV10": {"on_each_member's_sign": {"agree": 12, "disagree": 0}, "on_each_pair's_order": {"agree": 54, "disagree": 0, "too_close_to_tell": 12}, "mean_difference": 1.21, "mean_absolute_difference_as_percent_of_the_mean_size": 29.6, "mean_absolute_difference_in_changes_between_members_as_percent_of_their_mean_size": 18.3}, "HSE06 against r²SCAN+rVV10": {"on_each_member's_sign": {"agree": 10, "disagree": 0}, "on_each_pair's_order": {"agree": 33, "disagree": 0, "too_close_to_tell": 12}, "mean_difference": 1.11, "mean_absolute_difference_as_percent_of_the_mean_size": 27.0, "mean_absolute_difference_in_changes_between_members_as_percent_of_their_mean_size": 16.8}}}, {"quantity": "the crystal's ionisation energy through the film's faces, as their mean, in eV", "methods_and_checks": ["Single points, in VASP unless another code is named, on r²SCAN+rVV10 structures that the learned potential PET-MAD searched, at 0 K with static nuclei. One-shot HSE06 is HSE06's energy and levels on r²SCAN+rVV10's orbitals, without self-consistency. The crystals' ionisation energies in HSE06, one-shot or self-consistent, against 9 from photoemission on oxides and GaN: 7% off on average (our mark is 10%), and 3 are too large in size; the changes between them are 71% off (mark 50%), and 24 of 27 go the right way. This missed our marks. A search with twice the effort, from another seed, found a lower form, by over 0.02 J/m², in 0 of 40 bare films that keep their phase. The largest gain was 0.00 J/m², or 0% of their mean surface energy. The records give the forms so found, but a film with no such start may have missed as much. One-shot gaps are wider than self-consistent ones by 10% in TiO2, 32% in CeO2, and within 5% of them in our other compounds that had both."], "members": [{"member": "antipolar orthorhombic (Pbca), (001)", "note": "A film that we count as having left this phase is 0.13 J/m² lower in r²SCAN+rVV10. Any faces with which it leaves its phase are passed over, so its faces needn't be those that it has at other thicknesses.", "r²SCAN+rVV10": 7.19, "one-shot HSE06": 7.96}, {"member": "antipolar orthorhombic (Pbca), (010)", "r²SCAN+rVV10": 8.17, "one-shot HSE06": 8.93}, {"member": "antipolar orthorhombic (Pbca), (100)", "note": "A film that we count as having left this phase is 0.47 J/m² lower in r²SCAN+rVV10. Any faces with which it leaves its phase are passed over, so its faces needn't be those that it has at other thicknesses. It may be partway to the polar orthorhombic (Pca2₁) phase, whose crystal, turned and evenly strained, fits its middle better than its own does: the atoms are a root-mean-square 0.23 Å off, against 0.25. It lies on another cut of the crystal than the one that breaks the fewest bonds, on which it ended higher or left its phase. Like films may lie on either cut, and a difference between them can be mainly due to that. Though it passes our marks, it may lie between the polar and antipolar phases, so its energy and stress aren't counted as its faces' own."}, {"member": "monoclinic (P2₁/c), (001)", "r²SCAN+rVV10": 8.0, "one-shot HSE06": 8.73, "HSE06": 8.73}, {"member": "monoclinic (P2₁/c), (010)", "r²SCAN+rVV10": 8.35, "one-shot HSE06": 9.09, "HSE06": 9.13}, {"member": "monoclinic (P2₁/c), (100)", "r²SCAN+rVV10": 7.74, "one-shot HSE06": 8.49, "HSE06": 8.48}, {"member": "non-polar orthorhombic (Pbcn), (100)", "note": "A film that we count as having left this phase is 0.63 J/m² lower in r²SCAN+rVV10. Any faces with which it leaves its phase are passed over, so its faces needn't be those that it has at other thicknesses.", "r²SCAN+rVV10": 7.94, "one-shot HSE06": 8.68, "HSE06": 8.68}, {"member": "polar orthorhombic (Pca2₁), (001)", "note": "It has left its phase, as it was cut."}, {"member": "polar orthorhombic (Pca2₁), (010)", "note": "A film that we count as having left this phase is 0.45 J/m² lower in r²SCAN+rVV10. Any faces with which it leaves its phase are passed over, so its faces needn't be those that it has at other thicknesses. It lies on another cut of the crystal than the one that breaks the fewest bonds, on which it ended higher or left its phase. Like films may lie on either cut, and a difference between them can be mainly due to that. Though it passes our marks, it may lie between the polar and antipolar phases, so its energy and stress aren't counted as its faces' own."}, {"member": "polar orthorhombic (Pca2₁), (100)", "r²SCAN+rVV10": 8.06, "one-shot HSE06": 8.8, "HSE06": 8.82}, {"member": "tetragonal (P4₂/nmc), (001)", "r²SCAN+rVV10": 8.19, "one-shot HSE06": 8.91, "HSE06": 8.93}, {"member": "tetragonal (P4₂/nmc), (110)", "note": "A film that we count as having left this phase is 0.55 J/m² lower in r²SCAN+rVV10. Any faces with which it leaves its phase are passed over, so its faces needn't be those that it has at other thicknesses.", "r²SCAN+rVV10": 8.29, "one-shot HSE06": 9.01, "HSE06": 9.05}], "agreement": {"margin": 0.05, "all methods": {"on_each_member's_sign": {"agree": 9, "disagree": 0}, "on_each_pair's_order": {"agree": 34, "disagree": 0, "too_close_to_tell": 2}}, "one-shot HSE06 against r²SCAN+rVV10": {"on_each_member's_sign": {"agree": 9, "disagree": 0}, "on_each_pair's_order": {"agree": 34, "disagree": 0, "too_close_to_tell": 2}, "mean_difference": 0.741, "mean_absolute_difference_as_percent_of_the_mean_size": 9.3, "mean_absolute_difference_in_changes_between_members_as_percent_of_their_mean_size": 5.2}, "HSE06 against r²SCAN+rVV10": {"on_each_member's_sign": {"agree": 7, "disagree": 0}, "on_each_pair's_order": {"agree": 20, "disagree": 0, "too_close_to_tell": 1}, "mean_difference": 0.75, "mean_absolute_difference_as_percent_of_the_mean_size": 9.3, "mean_absolute_difference_in_changes_between_members_as_percent_of_their_mean_size": 7.7}}}, {"quantity": "the mean surface stress, in N/m", "methods_and_checks": ["Single points, in VASP unless another code is named, on r²SCAN+rVV10 structures that the learned potential PET-MAD searched, at 0 K with static nuclei. One-shot HSE06 is HSE06's energy and levels on r²SCAN+rVV10's orbitals, without self-consistency. It hasn't been checked against measurements. A search with twice the effort, from another seed, found a lower form, by over 0.02 J/m², in 0 of 40 bare films that keep their phase. The largest gain was 0.00 J/m², or 0% of their mean surface energy. The records give the forms so found, but a film with no such start may have missed as much."], "members": [{"member": "antipolar orthorhombic (Pbca), (001)", "note": "A film that we count as having left this phase is 0.13 J/m² lower in r²SCAN+rVV10. Any faces with which it leaves its phase are passed over, so its faces needn't be those that it has at other thicknesses.", "r²SCAN+rVV10": 3.59}, {"member": "antipolar orthorhombic (Pbca), (010)", "r²SCAN+rVV10": 1.17}, {"member": "antipolar orthorhombic (Pbca), (100)", "note": "A film that we count as having left this phase is 0.47 J/m² lower in r²SCAN+rVV10. Any faces with which it leaves its phase are passed over, so its faces needn't be those that it has at other thicknesses. It may be partway to the polar orthorhombic (Pca2₁) phase, whose crystal, turned and evenly strained, fits its middle better than its own does: the atoms are a root-mean-square 0.23 Å off, against 0.25. It lies on another cut of the crystal than the one that breaks the fewest bonds, on which it ended higher or left its phase. Like films may lie on either cut, and a difference between them can be mainly due to that. Though it passes our marks, it may lie between the polar and antipolar phases, so its energy and stress aren't counted as its faces' own."}, {"member": "monoclinic (P2₁/c), (001)", "r²SCAN+rVV10": 4.86}, {"member": "monoclinic (P2₁/c), (010)", "r²SCAN+rVV10": -0.61}, {"member": "monoclinic (P2₁/c), (100)", "r²SCAN+rVV10": 0.61}, {"member": "non-polar orthorhombic (Pbcn), (100)", "note": "A film that we count as having left this phase is 0.63 J/m² lower in r²SCAN+rVV10. Any faces with which it leaves its phase are passed over, so its faces needn't be those that it has at other thicknesses.", "r²SCAN+rVV10": 6.04}, {"member": "polar orthorhombic (Pca2₁), (001)", "note": "It has left its phase, as it was cut."}, {"member": "polar orthorhombic (Pca2₁), (010)", "note": "A film that we count as having left this phase is 0.45 J/m² lower in r²SCAN+rVV10. Any faces with which it leaves its phase are passed over, so its faces needn't be those that it has at other thicknesses. It lies on another cut of the crystal than the one that breaks the fewest bonds, on which it ended higher or left its phase. Like films may lie on either cut, and a difference between them can be mainly due to that. Though it passes our marks, it may lie between the polar and antipolar phases, so its energy and stress aren't counted as its faces' own."}, {"member": "polar orthorhombic (Pca2₁), (100)", "r²SCAN+rVV10": 0.11}, {"member": "tetragonal (P4₂/nmc), (001)", "r²SCAN+rVV10": 3.95}, {"member": "tetragonal (P4₂/nmc), (110)", "note": "A film that we count as having left this phase is 0.55 J/m² lower in r²SCAN+rVV10. Any faces with which it leaves its phase are passed over, so its faces needn't be those that it has at other thicknesses.", "r²SCAN+rVV10": 6.05}]}, {"quantity": "the vacuum's level beside the polarisation's negative face, over that beside its positive one, in eV", "methods_and_checks": ["Single points, in VASP unless another code is named, on r²SCAN+rVV10 structures that the learned potential PET-MAD searched, at 0 K with static nuclei. One-shot HSE06 is HSE06's energy and levels on r²SCAN+rVV10's orbitals, without self-consistency. It hasn't been checked against measurements. A search with twice the effort, from another seed, found a lower form, by over 0.02 J/m², in 0 of 40 bare films that keep their phase. The largest gain was 0.00 J/m², or 0% of their mean surface energy. The records give the forms so found, but a film with no such start may have missed as much."], "members": [{"member": "polar orthorhombic (Pca2₁), (001)", "note": "It has left its phase, as it was cut.", "r²SCAN+rVV10": 0.0, "r²SCAN": 0.0, "PBEsol": 0.0, "LDA": 0.0}, {"member": "polar orthorhombic (Pca2₁), (100)", "r²SCAN+rVV10": 0.18, "r²SCAN": 0.18, "PBEsol": 0.16, "LDA": 0.15}], "agreement": {"margin": 0.05, "all methods": {"on_each_member's_sign": {"agree": 1, "disagree": 0, "too_close_to_tell": 1}, "on_each_pair's_order": {"agree": 1, "disagree": 0}}, "r²SCAN against r²SCAN+rVV10": {"on_each_member's_sign": {"agree": 1, "disagree": 0, "too_close_to_tell": 1}, "on_each_pair's_order": {"agree": 1, "disagree": 0}, "mean_difference": 0.0, "mean_absolute_difference_as_percent_of_the_mean_size": 0.0, "mean_absolute_difference_in_changes_between_members_as_percent_of_their_mean_size": 0.0}, "PBEsol against r²SCAN+rVV10": {"on_each_member's_sign": {"agree": 1, "disagree": 0, "too_close_to_tell": 1}, "on_each_pair's_order": {"agree": 1, "disagree": 0}, "mean_difference": -0.01, "mean_absolute_difference_as_percent_of_the_mean_size": 11.1, "mean_absolute_difference_in_changes_between_members_as_percent_of_their_mean_size": 11.1}, "LDA against r²SCAN+rVV10": {"on_each_member's_sign": {"agree": 1, "disagree": 0, "too_close_to_tell": 1}, "on_each_pair's_order": {"agree": 1, "disagree": 0}, "mean_difference": -0.015, "mean_absolute_difference_as_percent_of_the_mean_size": 16.7, "mean_absolute_difference_in_changes_between_members_as_percent_of_their_mean_size": 16.7}}}]}